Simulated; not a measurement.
{"formula": "UHO", "space_group": "F-43m", "property": "magnetic ordering temperature, exchange couplings and magnons", "method": {"name": "r²SCAN linear response, with a classical Monte Carlo", "program": "The DFT code and UppASD 6.0.2", "known_error": "Our tests had too few crystals with such spins to give its error, but a weak ferromagnet's temperature can be over ten times too high."}, "notes": ["These values belong to the calculated collinear order, which may well not be the real one, and another order would have others.", "The spins are turned slightly, with all the electrons free to relax, and the energy is mapped on E = −Σ J e·e over pairs of unit vectors, so a positive J favours parallel spins.", "The response is on a k-mesh of 845 points, with 132 empty bands and a smearing of 0.1 eV.", "The Curie–Weiss temperature is much rougher than an ordering temperature, and can have the wrong sign where couplings compete.", "The remaining notes are on the crystal's structure and ground state.", "A partly filled 5f shell has several states in r²SCAN, and a calculation can end in one that is up to 0.1 eV per atom above the lowest, with another gap and another ranking of the magnetic orders. In our tests, r²SCAN's volumes for metals with moments on uranium ran from 4% too small to 7% too large.", "DFT can miss strong correlation in the 5f bands of uranium, so the real states at the Fermi level may be quite different.", "Without a U, r²SCAN can turn an insulating oxide or halide with moments into a metal.", "r²SCAN can give a metal moments that are too large, or that the real one lacks, and can choose the wrong order."], "caution": "Some of these results are doubtful; see the notes after them.", "structure": {"cell": {"a": 5.463}, "sites": [["U", "4a", 0, 0, 0], ["O", "4c", 0.25, 0.25, 0.25], ["H", "4d", 0.75, 0.75, 0.75]], "relaxed_in": "r²SCAN", "starting_structure": "a calculated one from the Alexandria database"}, "values": {"curie_temperature_K": null}, "ground_state": {"method": "r²SCAN", "program": "dft", "energy_above_hull_meV_per_atom": 62, "magnetic_order": "ferromagnetic", "kind_of_order_is_decided_in_this_method": false}, "notes_on_the_results": {"notes": ["Because of the f moments of U, none of the figures below is given as a value.", "An oxide or a halide without a gap is often a false metal, whose couplings can be far from the real crystal's.", "In this calculation it is a metal. Its spins are U 3.00 μB, with what they induce around them. Spin–orbit coupling is left out, and the functional describes the f moments of U badly, so what follows may be far from the truth.", "The chief couplings in meV, each with the first atom's number of such neighbours: U–U +20.6 (4 at 3.86 Å), +13.0 (6 at 3.86 Å), +3.6 (2 at 3.86 Å), −2.0 (2 at 5.46 Å), +0.8 (4 at 5.46 Å), +0.26 (20 at 6.69 Å), −0.11 (4 at 6.69 Å).", "All of one atom's couplings add up to: U +170 meV. The model fades them out between 7 and 14 Å, and each sum is of the faded ones, though the chief couplings are given whole. Pairs that the crystal's symmetry relates have different couplings in this order, which no Heisenberg model on a rigid lattice would give. One cause may be that the order strains the cell, so that the pairs' lengths differ from those listed by up to 0.07 Å. The couplings are therefore averaged for all but the magnons, and then add up to: U +170 meV.", "In the model this order is stable against every small turn, so no spiral, canting or other order lies lower.", "In a classical Monte Carlo (UppASD) it orders at 523 K, against 657 K in mean field. The Curie–Weiss temperature is +657 K.", "Magnons, by UppASD's linear spin-wave theory without anisotropy: their band is 186 meV wide, and the stiffness D of ħω = Dq² is 278 meV Å². That is an exchange stiffness A of 8.2 pJ/m. The higher magnons would be broadened by the electrons' spin flips.", "The remaining notes are on the crystal's structure and ground state.", "The ground state's moments on uranium are the spins alone, without the orbital moments that spin–orbit coupling brings. The real moments on uranium, and their order, may be quite different, and in many such metals they vanish.", "A distortion to a lower symmetry strains the crystal by up to 1.3% and shifts atoms by up to 0.02 Å, which is averaged out in the structure that is given.", "Spin–orbit coupling takes the ground state's density of states at the Fermi level from 0.49 to 0.59 per eV per atom."]}, "run_times": {"this_property": ["r²SCAN single point (12 atoms, 100 k-points, spin-polarised, light settings): 8 s on 4 vCPUs (AMD EPYC).", "r²SCAN single point with exchange couplings (12 atoms, 845 k-points, spin-polarised): 39 min on 16 vCPUs (Intel Xeon).", "UppASD, classical Heisenberg Monte Carlo temperature scan with the model's ground state and spin waves (4 spins and 600 couplings per cell, supercells of some thousands of spins): 23 s on 16 vCPUs (AMD EPYC).", "Together these used 11 vCPU-hours."]}}